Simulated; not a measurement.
{"formula": "Ba3FeRu2O9", "space_group": "P6_3/mmc", "property": "band gap", "method": {"name": "HSE06, without phonons or spin–orbit coupling", "program": "dft", "known_error": "In our tests HSE06 left no gap in two magnets that are measured to have one of about 1 eV or more."}, "notes": ["The calculation keeps the crystal's symmetry, so it could miss a gap that needs orbitals or charges to order, or atoms to pair.", "Spin–orbit coupling, which is left out, can open a gap in a partly filled 4d or 5d shell.", "An atomic sphere holds only a third to three quarters of a 4d or 5d ion's spin.", "The remaining notes are on the crystal's structure and ground state.", "r²SCAN+U can choose the wrong magnetic order, or give one to a crystal that really has none."], "caution": "The crystal's structure or ground state is in some doubt; see the notes after the results.", "structure": {"cell": {"a": 5.74, "c": 14.146}, "sites": [["Ba", "2b", 0, 0, 0.25], ["Ba", "4f", "1/3", "2/3", 0.0897], ["Fe", "2a", 0, 0, 0], ["Ru", "4f", "1/3", "2/3", 0.6557], ["O", "6h", 0.5144, 0.0288, 0.25], ["O", "12k", 0.1689, 0.3378, 0.5813]], "relaxed_in": "r²SCAN+U (U = 2.5 eV on Fe)", "starting_structure": "a calculated one from the Materials Project"}, "values": {"band_gap_eV": 0.0, "sizes_of_the_largest_moments_within_atomic_spheres_μB": {"Fe": 3.94, "Ru": 1.39, "O": 0.26}}, "ground_state": {"method": "r²SCAN+U", "program": "dft", "energy_above_hull_meV_per_atom": 0, "band_gap_eV": 0.0, "magnetic_order": "antiferromagnetic"}, "notes_on_the_results": {"notes": ["The remaining notes are on the crystal's structure and ground state.", "The Ru ions lie on a symmetry axis and, by a rough count from the net moment, may have their d level partly filled, and no run started from a Jahn–Teller distortion that alternates from ion to ion. So r²SCAN+U could have missed a gap that needs such a distortion, or an order of the orbitals or charges.", "The ground state's Fermi level lies about 0.2 eV above a gap of about 0.6 eV, with 2 electrons between them for every 30 atoms.", "The crystal comes out as a metal with its U, which suits insulators: a U favours moments, and an order of charges or orbitals that would open a gap can be missed.", "The ground state leaves out spin–orbit coupling, which is strong on Ru, and can change or remove the moments, and with them the order and any gap."]}, "run_times": {"this_property": ["HSE06 single point with band energies, 2 runs (30 atoms, 50 k-points, bands at 4 k-points, spin-polarised): 6.6 to 7.4 min each on 32 vCPUs (AMD EPYC).", "PBEsol+U single point, 6 runs (30 atoms, 9 k-points, spin-polarised): 14 to 33 s each on 4 vCPUs (AMD EPYC), summing to 2.6 min.", "PBEsol+U search for the lowest filling of the orbitals (30 atoms, 9 k-points, spin-polarised, light settings): 96 s on 4 vCPUs (AMD EPYC).", "Together these used 7.8 vCPU-hours."]}}